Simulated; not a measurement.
{"formula": "Ca2InRuO6", "space_group": "C2/m", "property": "orbital make-up of the electronic states", "method": {"name": "r²SCAN, with Löwdin's projections of the states", "program": "our DFT code", "known_error": "In our tests on 61 crystals, our DFT code and VASP agreed within 0.05 eV on a centre and 1 point on a share nine times in ten, but another choice of orbitals often changes a share by 10 to 60% of itself, and typically moves a centre by 0.1 eV, or by 0.3 for an early metal's d and 0.7 for a metal's p."}, "notes": ["Our DFT code projects the states on free atoms' orbitals, made orthogonal by Löwdin's method, and our own script averages over energy, so counts and shares are approximate.", "A shell's centre is the mean energy of the middle 80% of its filled states, over all its element's atoms, and its marks are the means around their 10% and 90% points. Its count includes its share of the bonds, so a formally empty shell has one too.", "What a shell has below the lowest energy that is counted, as in the 2s bands of N, O and F, is left out, so its count can be short.", "Energies are from the valence-band top, and states are counted down to −12 eV, or −17 for In 5s. A shell may have gaps between its marks, so its centre is a mean and needn't be a level. Weight in a distant band can pull a mark far out, and the centre too.", "The shares of the highest filled and the lowest empty state are means over any states that are degenerate with them. Those within 0.3 eV can differ, since a flatter band nearby can outweigh that state.", "The rest of the states lies in shells that aren't named, such as most elements' outer s, or in no orbital, as between the atoms. Most metals' empty p shells aren't projected on, so their neighbours' counts and shares take in part of that weight.", "The empty d shell of Ca is projected on for the shares, and not for the counts.", "The d shell of Ca is wide enough to take in part of the neighbours' states, so its weight in the filled states can be too high.", "These states are calculated without spin–orbit coupling, which would split In 5p.", "The remaining notes are on the crystal's structure and ground state.", "r²SCAN can choose the wrong magnetic order, or give one to a crystal that really has none."], "caution": "The crystal's structure or ground state is in some doubt; see the notes after the results.", "values": {"filled_shells": {"In 5s": {"electrons_per_atom": 0.5, "centre_eV": -6.11, "lower_mark_eV": -7.1, "upper_mark_eV": -2.9}, "In 5p": {"electrons_per_atom": 0.7, "centre_eV": -4.17, "lower_mark_eV": -6.0, "upper_mark_eV": -1.8}, "Ru 4d": {"electrons_per_atom": 5.5, "centre_eV": -4.25, "lower_mark_eV": -6.1, "upper_mark_eV": -0.4}, "O 2p": {"electrons_per_atom": 5.0, "centre_eV": -2.75, "lower_mark_eV": -5.5, "upper_mark_eV": -1.0}}, "shares_within_0.3_eV_of_the_valence_band_top_percent": {"O 2p": 58, "Ru 4d": 36, "Ca 3d": 2, "In 5p": 1, "the rest": 3}, "shares_within_0.3_eV_of_the_conduction_band_bottom_percent": {"Ru 4d": 64, "O 2p": 28, "Ca 3d": 2, "In 5p": 1, "In 5s": 1, "the rest": 3}, "shares_of_the_highest_filled_state_percent": {"O 2p": 61, "Ru 4d": 34, "Ca 3d": 2, "In 5s": 1, "the rest": 2}, "shares_of_the_lowest_empty_state_percent": {"Ru 4d": 62, "O 2p": 21, "In 5s": 9, "Ca 3d": 2, "the rest": 6}}, "structure": {"cell": {"a": 9.55, "b": 5.582, "c": 5.591, "beta": 124.46}, "sites": [["Ca", "4i", 0.2475, 0, 0.725], ["In", "2a", 0, 0, 0], ["Ru", "2d", 0, 0.5, 0.5], ["O", "4i", 0.2659, 0, 0.1557], ["O", "8j", 0.0629, 0.2578, 0.3263]], "relaxed_in": "r²SCAN", "starting_structure": "a calculated one, made by putting other elements into a structure from the Materials Project or the Crystallography Open Database and relaxing it with the learned potential PET-OMat"}, "ground_state": {"method": "r²SCAN", "program": "our DFT code", "energy_above_hull_meV_per_atom": 28, "magnetic_order": "antiferromagnetic"}, "notes_on_the_results": {"notes": ["The remaining notes are on the crystal's structure and ground state.", "Without a U, the gap in r²SCAN of a compound with moments on an open d shell can be several times too narrow.", "The ground state leaves out spin–orbit coupling, which is strong on Ru, and can change or remove the moments, and with them the order and any gap."]}, "run_times": {"this_property": ["Our DFT code, r²SCAN single point with density of states, 2 runs (20 atoms, 100 k-points, 700-point k-mesh for the density of states, spin-polarised): 2.0 min each on 16 vCPUs (AMD EPYC).", "Of these, the runs added for the analysis of the shells (methods run: r²SCAN) used 32 vCPU-minutes.", "Of these, the runs added for the analysis of the band edges (methods run: r²SCAN) used 32 vCPU-minutes.", "A calculation may also rest on runs that weren't added for it."]}}